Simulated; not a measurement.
{"step": "Al(Me-amd)I2* → Al(Me-amd)I* + I*", "abbreviations": {"Me-amd": "N,N'-dimethylacetamidinate, C4H9N2"}, "face": "NiAl(100)", "about": "Part of a network of reactions for the thermal atomic layer deposition of NiAl on itself. The slab was cut from the crystal at rev-vdW-DF2's lattice (a = 2.881 Å), and is 8.6 Å thick, with its lowest 57% of atoms held and Al outermost. In rev-vdW-DF2 its surface energy is 26% above that of the lowest face that was tried, (110), at chemical potentials midway between those of the film's equilibria with its two neighbouring solids. In rev-vdW-DF2's tests of this slab with Cl, CO and an adatom, a finer k-mesh than the energies' moved an energy of adsorption by up to 0.02 eV (1.4%), a wider cell (where the site was the same) by 0.007 eV (0.4%), and more held layers by 0.03 eV (1.9%), where the percentages are of those energies' mean size.", "method": "Plane-wave PAW DFT in our DFT code. rev-vdW-DF2 made the structures and vibrations, from starts that learned potentials proposed, and r²SCAN+rVV10, optB88-vdW and RPBE are single points on those structures. optB88-vdW is close kin to rev-vdW-DF2, so their agreement shows little, and RPBE has no dispersion, so it binds large fragments too weakly. A star marks what is adsorbed. Each fragment is alone in its cell on a clean face, where a film that grows is crowded and rough. Energies are electronic, with no zero-point energy unless they say so. The slab is Al48Ni36, with its lowest 48 atoms held, in a cell of 1.00 nm² by 25 Å, with a dipole correction. Its k-mesh is 2×2 shifted for structures and 3×3 shifted for energies, which are extrapolated from a Gaussian smearing of 0.2 eV. Each energy had a search for lower electronic states. rev-vdW-DF2's also tested for a magnet, and the other methods have spin only where it found one. Wavenumbers are with the slab held still, so by the reduced mass the stretch of a bond to one of its atoms is too low, by up to about half where that atom is much the lighter. Reactants and products are each at their lowest found, and apart, from runs that aren't among those timed here. Free molecules and solids were relaxed in rev-vdW-DF2 too, in cells and meshes of their own, and each method has one cutoff for them and the slab. Atoms count as bonded within 1.22 times the sum of their covalent radii plus 0.1 Å, and hollows of different stacking aren't told apart.", "search": "The learned potential PET-MAD began 18 scans and 40 guesses with the bonds half made, and refined the lowest, which it also tried at 24 other places. Another learned potential climbed from 32 copies of the lowest tops. DFT tried 2 of the lowest paths, and a lower one may exist. Moves between sites and conformers are taken to be faster than the step. One calculator jumped between all these structures, which is the likely cause of any warning on its trajectory's energy.", "known_errors": ["Against 15 barriers of small molecules on Ru, Rh, Ir and NiAl, derived from measurements (three are those of functionals that match molecular beams, one of them RPBE), the mean absolute error was 0.41 eV (46% of the mean size) in rev-vdW-DF2, 0.50 (55%) in r²SCAN+rVV10, 0.35 (39%) in optB88-vdW and 0.16 (18%) in RPBE. On average rev-vdW-DF2 put the 7 from the gas 0.56 eV (77%) too low, the 5 splittings on the surface 0.29 eV (31%) too low and the 3 recombinations 0.28 eV (22%) too high. In rev-vdW-DF2, 29 differences between them of over 0.2 eV (0.87 on average) were 58% off, and 86% had the right sign. So rev-vdW-DF2 missed our pass mark (0.2 eV and 25%, with differences under 50% off and 85% right in sign). RPBE met it. Trends between faces are barely tested. No measured case had a halogen, a precursor or a large ligand, or was on Mo or a silicide.", "In all 26 whole reactions that were checked against tabulated enthalpies (of metal halides, carbonyls and RuO₄), all four methods put the way from the gaseous precursor to the film too far uphill, by a mean 1.6 to 1.9 eV a molecule (47% to 57% of the mean size). Their spread doesn't show this error, and how it's shared among the steps is unknown.", "A random 162 steps were searched again on PET-MAD alone, about three times as hard and from another seed. In rev-vdW-DF2 its top was over 0.1 eV lower (about 14% of a typical barrier) in 24, and that much higher in 11. Only 10 of the lower ones were converged saddles that lead to the products, and those were at most 0.5 eV lower.", "As a test of the program alone, VASP made r²SCAN+rVV10 single points on the same structures for 1099 steps of smaller fragments without spin. Its barriers differed from our DFT code's by a mean 0.004 eV (0.6% of their mean size), and by at most 0.03."], "outcome": "In DFT a rough band between a minimum of the reactants and one of the products showed no saddle above both, so the top is the highest minimum on it.", "top_above_the_reactants_eV": {"rev-vdW-DF2": 0.19, "r²SCAN+rVV10": 0.16, "optB88-vdW": 0.19, "RPBE": 0.16, "range": "0.03 eV, 17% of their mean size (0.03 eV without RPBE)"}, "top_above_the_free_molecule_eV": {"rev-vdW-DF2": -3.5, "r²SCAN+rVV10": -3.65, "optB88-vdW": -3.62, "RPBE": -1.26, "range": "2.39 eV, 79% of their mean size (0.15 eV without RPBE)", "signs": "agree"}, "reaction_energy_eV": {"rev-vdW-DF2": -0.28, "r²SCAN+rVV10": -0.39, "optB88-vdW": -0.29, "RPBE": -0.62, "range": "0.34 eV, 86% of their mean size (0.11 eV without RPBE)", "signs": "agree"}, "rates": {"about": "By transition-state theory, at kT/h over the highest in free energy of the top and the two sides, with no tunnelling, diffusion or count of equivalent paths. Where two fragments meet, a constant is per site, and is to be multiplied by both coverages. The adsorbate's atoms vibrate harmonically on a rigid slab, with imaginary modes and those under 50 cm⁻¹ raised to that, which understates the entropy of what is loosely bound.", "°C": [200, 300, 400], "forward": {"rev-vdW-DF2_zero_point_change_to_the_top_eV": 0.0, "rev-vdW-DF2_prefactor_over_the_top_at_300_°C_per_s": "1.2e+13", "log10_rate_constant_per_s": {"rev-vdW-DF2": [11.0, 11.4, 11.7], "r²SCAN+rVV10": [11.3, 11.7, 11.9], "optB88-vdW": [10.9, 11.4, 11.7], "RPBE": [11.3, 11.7, 11.9], "range": [0.4, 0.3, 0.2], "range_without_RPBE": [0.4, 0.3, 0.2]}}, "backward": {"rev-vdW-DF2_zero_point_change_to_the_top_eV": -0.01, "rev-vdW-DF2_prefactor_over_the_top_at_300_°C_per_s": "2.5e+13", "log10_rate_constant_per_s": {"rev-vdW-DF2": [8.4, 9.4, 10.1], "r²SCAN+rVV10": [7.6, 8.7, 9.5], "optB88-vdW": [8.3, 9.3, 10.0], "RPBE": [5.2, 6.7, 7.8], "range": [3.2, 2.7, 2.3], "range_without_RPBE": [0.8, 0.7, 0.6]}}, "from_the_gas": {"about": "Of an ideal gas that is trapped at every collision, and then either leaves or takes this step, on 15 sites a nm².", "collisions_per_site_and_s_at_10_Pa": [4200.0, 3800.0, 3500.0], "log10_chance_per_collision": {"rev-vdW-DF2": [0.0, 0.0, 0.0], "r²SCAN+rVV10": [0.0, 0.0, 0.0], "optB88-vdW": [0.0, 0.0, 0.0], "RPBE": [0.0, 0.0, 0.0], "range": [0.0, 0.0, 0.0], "range_without_RPBE": [0.0, 0.0, 0.0]}}}, "in_rev-vdW-DF2": {"apart": {"Al(Me-amd)I2*": "Al to 3 Al; N to 1 Al (×2); C to 1 Al; I to 1 Al (×2)", "Al(Me-amd)I*": "Al to 3 Al; N to 1 Al (×2); C to 1 Al", "I*": "I to 2 Al"}, "along_the_path": {"before": {"eV_against_the_top_on_the_structures_mesh": -0.19, "parting_Al1–I18_Å": 3.25, "bonded": "Al to 3 Al; N to 1 Al (×2); C to 1 Al; I to 1 Al (×2)"}, "top": {"eV_against_the_top_on_the_structures_mesh": 0.0, "parting_Al1–I18_Å": 5.12, "bonded": "Al to 3 Al; N to 1 Al (×2); C to 1 Al; I to 1 Al; I to 2 Al"}, "after": {"eV_against_the_top_on_the_structures_mesh": 0.0, "parting_Al1–I18_Å": 5.12, "bonded": "Al to 3 Al; N to 1 Al (×2); C to 1 Al; I to 1 Al; I to 2 Al"}}, "at_the_top": {"bonds_to_the_slab_Å": {"Al1–Al(s)": [2.42, 2.98, 3.08], "N6–Al(s)": [2.03], "C7–Al(s)": [2.06], "N12–Al(s)": [2.06], "I17–Al(s)": [2.92], "I18–Al(s)": [2.74, 3.08]}, "own_bonds_Å": {"Al1–N6": 1.93, "C2–N6": 1.48, "Al1–C7": 2.51, "N6–C7": 1.55, "C7–C8": 1.52, "Al1–N12": 1.98, "C7–N12": 1.55, "N12–C13": 1.48, "Al1–I17": 2.89}, "bader_charge_e": "not given, as its basins were doubtful", "work_function_eV": {"clean": 4.22, "with_it": 3.69}, "largest_move_of_a_slab_atom_Å": 0.25, "wavenumbers_cm-1": "3i 26 30 47 77 98 104 115 128 158 202 212 239 252 260 305 324 340 363 373 392 421 518 547 627 677 737 994 1028 1046 1056 1073 1100 1104 1129 1166 1351 1394 1400 1416 1421 1438 1440 1455 1457 2898 2900 2909 2969 2971 2985 2998 3000 3009", "structure_Å": "Al1 0.00 0.00 2.04; C2 1.40 2.56 2.88; H3 1.51 2.23 3.92; H4 2.24 3.22 2.63; H5 0.47 3.15 2.81; N6 1.30 1.43 1.94; C7 2.48 0.41 1.92; C8 3.44 0.62 3.07; H9 4.25 -0.13 3.02; H10 3.92 1.61 2.99; H11 2.97 0.55 4.07; N12 1.74 -0.94 1.99; C13 2.22 -1.93 2.99; H14 3.24 -2.27 2.75; H15 1.56 -2.81 2.95; H16 2.21 -1.53 4.01; I17 -2.45 1.28 2.90; I18 -0.79 -5.03 2.51; Al(s) 0.90 2.01 0.03; Al(s) -0.80 -0.36 -0.22; Al(s) 1.64 -1.74 0.10; Al(s) 3.32 0.53 0.04; Al(s) -3.06 1.34 0.04; Al(s) 0.08 -4.27 0.02; Al(s) -1.52 -6.61 -0.02"}}, "notes": ["No barrier was sought between the gas and its adsorbed state."], "doubts": ["Some of these results are doubtful; see the notes after them."], "notes_on_the_results": {"doubts": ["Al(Me-amd)I2* is 0.58 eV higher in rev-vdW-DF2 in the lowest pose found with no bond past the usual limit."]}, "run_times": ["a search for a fragment's poses with the learned potential PET-MAD (102 atoms): 749 s on 16 vCPUs (Intel Xeon).", "a search for a step's saddles with the learned potential PET-MAD (102 atoms): 1,037 s on 16 vCPUs (AMD EPYC).", "rev-vdW-DF2 search for a saddle and its ends in our DFT code, with the learned potential PET-MAD choosing the steps, 2 runs (102 atoms): 394 to 1,986 s each on 16 vCPUs (Intel Xeon).", "rev-vdW-DF2 relaxation of a slab in our DFT code (84 atoms): 53 s on 16 vCPUs (Intel Xeon).", "rev-vdW-DF2 single point on a slab in our DFT code, with a search for lower electronic states, 3 runs (84 to 102 atoms): 25 to 738 s each on 16 vCPUs (AMD EPYC, Intel Xeon).", "r²SCAN+rVV10 single point on a slab in our DFT code, with a search for lower electronic states, 2 runs (84 to 102 atoms): 113 to 214 s each on 16 vCPUs (AMD EPYC, Intel Xeon).", "optB88-vdW single point on a slab in our DFT code, with a search for lower electronic states, 2 runs (84 to 102 atoms): 37 to 60 s each on 16 vCPUs (AMD EPYC).", "RPBE single point on a slab in our DFT code, with a search for lower electronic states, 2 runs (84 to 102 atoms): 38 to 58 s each on 16 vCPUs (AMD EPYC, Intel Xeon).", "searches for saddles and their ends with a learned potential, and not DFT (102 atoms): 18 s on one shared H100.", "rev-vdW-DF2 force constants of an adsorbate by finite differences in our DFT code, 3 runs (102 atoms): 582 to 1,608 s each on 16 vCPUs (Intel Xeon)."]}